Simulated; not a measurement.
{"formula": "PbWO4", "space_group": "I4_1/a", "property": "relaxed structure and ground state", "method": {"name": "r²SCAN", "program": "dft", "spin_orbit_shift_from": {"band gap": "r²SCAN+SOC", "formation energy": "r²SCAN+SOC"}, "in_general": "The crystal is relaxed with density functional theory in a plane-wave PAW code, using r²SCAN, a meta-GGA functional, with spin. DFT starts from a learned potential's guess (PET-MAD or PET-OMat) where that lies near the starting structure, and from the starting structure too where the guess goes far. A few collinear magnetic orders are tried wherever a moment survives, and the relaxation keeps the starting symmetry unless such an order lowers it. All this is at 0 K, for perfectly ordered crystals, without zero-point energy, spin–orbit coupling, a Hubbard U or long-range dispersion forces."}, "values": {"volume_Å3_per_atom": 15.06, "density_g_per_cm3": 8.36, "formation_energy_eV_per_atom": -2.085, "cohesive_energy_eV_per_atom": 5.78, "band_gap_eV": 3.67, "least_direct_gap_eV": 3.78, "formation_energy_with_spin_orbit_eV_per_atom": -2.014, "band_gap_with_spin_orbit_eV": 3.42, "magnetic_order": "none"}, "structure": {"origin_choice": 2, "cell": {"a": 5.482, "c": 12.029}, "sites": [["Pb", "4a", 0, 0.25, 0.125], ["W", "4b", 0, 0.25, 0.625], ["O", "16f", 0.1412, 0.0182, 0.7073]], "relaxed_in": "r²SCAN", "starting_structure": "a measured one from the Crystallography Open Database", "before_relaxation": {"space_group": "I4_1/a", "origin_choice": 2, "cell": {"a": 5.432, "c": 12.048}, "sites": [["Pb", "4a", 0, 0.25, 0.125], ["W", "4b", 0, 0.25, 0.625], ["O", "16f", 0.1416, 0.0158, 0.7092]]}}, "measured": ["Measured at 290 K: a = 5.432 Å and c = 12.048 Å (Chipaux et al., Journal of Alloys and Compounds, 2001; COD 9009813). The relaxed volume is 1.7% larger. In the measured cell, the relaxed fractional coordinates put every atom within 0.03 Å of its measured place."], "notes_on_the_results": {"notes": ["Relaxed PbWO₄: space group I4_1/a, 12 atoms in the primitive cell, 15.06 Å³ per atom, 8.36 g/cm³", "Neighbours: Pb has 8 O (4 at 2.61 and 4 at 2.65 Å) [PbO₈ triangular dodecahedron]. W has 4 O at 1.79 Å [WO₄ tetrahedron]. O has 1 W at 1.79 Å and 2 Pb at 2.61 and 2.65 Å. The shortest Pb–W distance is 3.88 Å.", "Formation energy: −2.085 eV per atom, from fcc Pb (space group Fm-3m), bcc W (space group Im-3m) and O₂ molecules.", "Magnetism: no moments survive from a start with parallel spins.", "Band gap (r²SCAN): 3.67 eV, indirect, from a point near k = (0.34, 0.4, 0) to a point near k = (0.48, 0.02, 0). The least direct gap is 3.78 eV, at a point near k = (0.46, 0, 0). Here k is in the reciprocal axes of the conventional cell.", "Band gap in r²SCAN, with spin–orbit coupling: 3.42 eV, against 3.67 eV without it. With it the least direct gap is 3.53 eV.", "In r²SCAN the coupling raises the formation energy by 0.071 eV per atom, to −2.014."]}, "run_times": {"this_calculation": ["r²SCAN single point, 2 runs (12 atoms): 4 s (32 k-points) and 41 s (75 k-points, spin-polarised) on 4 vCPUs (Intel Xeon).", "r²SCAN relaxation (12 atoms, 75 k-points, 6 steps): 65 s on 4 vCPUs (Intel Xeon).", "r²SCAN relaxation (12 atoms, 200 k-points, 2 steps): 13 s on 16 vCPUs (Intel Xeon).", "r²SCAN single point with band energies, 3 runs (12 atoms, 75 k-points): from 6 s (bands at 35 k-points) to 9 s (bands at 51 k-points) on 4 vCPUs, summing to 21 s.", "r²SCAN+SOC single point with band energies, 2 runs (12 atoms, 32 k-points): 10 s (bands at 11 k-points) and 90 s (with a search for the band edges over many further k-points) on 16 vCPUs.", "Together these used 39 vCPU-minutes."]}}